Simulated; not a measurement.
{"property": "hyperfine couplings of a paramagnetic defect, as ESR and ENDOR would see them", "host": "α-Al₂O₃", "formula": "Al2O3", "defect": "a vacancy of O next to a vacancy of O", "symbol": "v_O–v_O", "charge": -1, "spin_S": "1/2", "method": "Every coupling is calculated by DFT, and not measured, in the plane-wave PAW program VASP 6.6.1 (a patched build), with the tensors as in Szász, Hornos, Marsman and Gali (Phys. Rev. B 88, 075202). Each is under its method's name: the screened hybrid HSE06; DD-PBE0, an unscreened hybrid with a share of 1/ε∞ = 0.322 of exact exchange (with ε∞ from r²SCAN in our DFT code); the meta-GGA r²SCAN; or the GGA PBEsol. With less exact exchange a trapped carrier tends to spread further. The cell has 190 sites, on r²SCAN's lattice from our DFT code, with the Γ point alone, a cutoff of 400 eV and the PAW files Al_GW and O. The starting structure and the spin came from an earlier search over sites, shapes and spins, in r²SCAN and HSE06 in our DFT code. HSE06 relaxed it at that spin, aiming at forces under 0.05 eV/Å. Each method was then made self-consistent at that one structure and spin, from HSE06's orbitals. The contact term includes VASP's perturbative term for the core's polarisation at O, which VASP finds with a GGA's potential in every method. It leaves out the frozen core's polarisation at Al. The calculation is scalar-relativistic, with no spin–orbit coupling, and so has no g shift and no orbital term. It has no vibrations either. Nuclear spins, moments and abundances are from EasySpin's table, after Stone (IAEA INDC(NDS)-0658 and 0650).", "lab_check": "For nuclei other than transition-metal guests' own, the method passed its check against 73 measured couplings of 45 centres: HSE06's median error in a coupling's size was 7%, with 65 within 30%. DD-PBE0's was 7%, r²SCAN's 10% and PBEsol's 19%. HSE06's median error in 16 measured quadrupole couplings' sizes was 8%, and 58 of 71 centres had the point group of their source's model. Signs weren't checked, and many of the measured values were read from abstracts or from others' tables. Another 8 measured centres have no finished calculation.", "known_error": "In tests in HSE06 on a few centres, the largest coupling of the atom with the most spin changed by up to 7% in a cell twice as large (5 centres, in SiC, AlN, Si₃N₄ and HfO₂), by up to 3% with a higher cutoff and finer grids (9 centres), and by under 1% when relaxed further (10). In the first two of those tests, weaker couplings changed by up to 11% and 6%. All of those were at the Γ point. For five more centres in smaller cells of InGaZnO₄, In₂O₃ and ZnO, three of them at a mean-value point, the higher cutoff and finer grids changed none by over 4%. In narrower gaps the spin reaches further, and the errors are larger: for Se⁺ in Si, in PBEsol, 512 sites on a mesh changed the nearest Si's coupling by about 20%, and a weaker one by over a factor of two. Each PAW file was tested on a few small radicals or free ions, against all-electron X2C in PySCF in the same functional, with the coupling's operator by our own code. Each isotope below has VASP's error in a for the worst test with s-like spin, and for the worst with pure p or d spin, whose a comes from polarisation alone, where there was such a test. Those errors are percentages of the all-electron HSE06 value, and a positive one lies on the side away from zero. With p or d spin, much of r²SCAN's and PBEsol's difference from HSE06 in a is this error in the core's treatment, so b and the atoms' spins compare the functionals more fairly. The field gradients weren't tested in that way. Quadrupole couplings of B, Zn, Ga, Ge and In may be somewhat off. Searching 61 defects again, with three times the random moves, found a lower state at 7 of their 183 stable charges (4%).", "definitions": "Couplings are for H = S·A·I, with the state's whole spin S, and include the sign of the isotope's magnetic moment. The isotropic part a is the contact term. The axial part b is half of the dipolar principal value of largest size, so an axial tensor has a + 2b along its axis and a − b across it. At g = 2, 28.0 MHz splits a line by 1 mT. Vzz is the electric field gradient's principal value of largest size, and η is |Vxx − Vyy|/|Vzz|. In the methods other than HSE06, b and Vzz are from the principal values whose axes lie nearest to HSE06's. An atom's spin is the net spin, in electrons, of all the space that is nearer to it than to any other atom, so a vacancy's is shared among its neighbours. The parts by angular momentum are those within its PAW sphere, which misses much of a diffuse orbital and can take in some of a neighbour's. Places are in Å from the defect's middle. They and the axes are in the Cartesian frame of the primitive cell below. A small v is a vacancy.", "notes": ["The quadrupole coupling of Al may be somewhat too small, through its PAW file."], "structure_in_HSE06": {"in_words": "A 4-fold site of O is empty. A 4-fold site of O is empty. The two empty sites are 2.62 Å apart.", "atoms_as_element_x_y_z_spin": ["Al -0.18 -1.13 0.51 0.19", "Al 0.18 1.13 -0.50 0.19", "Al 2.34 0.01 -1.93 0.16", "Al -2.34 -0.01 1.93 0.16", "Al 0.04 -1.37 -2.34 0.03", "Al -0.04 1.37 2.34 0.03", "O -0.74 2.62 1.13 0.00", "O 0.74 -2.62 -1.13 0.00", "O -1.48 -1.36 -1.07 0.02", "O 1.48 1.37 1.08 0.02"]}, "spin_on_all_atoms_by_element": {"HSE06": {"Al": 0.76, "O": 0.24}, "DD-PBE0": {"Al": 0.76, "O": 0.23}, "r²SCAN": {"Al": 0.76, "O": 0.24}, "PBEsol": {"Al": 0.73, "O": 0.27}}, "isotopes": {"²⁷Al": {"I": "5/2", "γ/2π_MHz/T": 11.103, "Q_barn": 0.1466, "natural_abundance_percent": 100.0, "tests_on_radicals": {"with s-like spin": {"all_electron_a_in_HSE06_MHz": 640, "VASP's_error_percent": {"HSE06": -1, "r²SCAN": -5, "PBEsol": 0}}, "with pure p spin": {"all_electron_a_in_HSE06_MHz": -118, "VASP's_error_percent": {"HSE06": 4, "r²SCAN": 11, "PBEsol": -4}}, "VASP's_error_in_b_in_HSE06_percent": 0}}, "¹⁷O": {"I": "5/2", "γ/2π_MHz/T": -5.774, "Q_barn": -0.0256, "natural_abundance_percent": 0.038, "tests_on_radicals": {"with s-like spin": {"all_electron_a_in_HSE06_MHz": -275, "VASP's_error_percent": {"HSE06": 3, "r²SCAN": 15, "PBEsol": 6}}, "with pure p spin": {"all_electron_a_in_HSE06_MHz": -58.8, "VASP's_error_percent": {"HSE06": 5, "r²SCAN": 69, "PBEsol": 19}}, "VASP's_error_in_b_in_HSE06_percent": 2}}}, "about_the_shells": "No symmetry was imposed on the runs. The approximate point group has those of the crystal's operations that keep the nearby atoms within 0.07 Å (0.2 Å in a flexible network, if its bonds match), and the main spins and their couplings within 15%, in HSE06 or on a mesh if one was run. Spins and tensors are averaged over it, since the supercell and its k-point often have less symmetry than the defect. Where they split like nuclei by more than that, the group found is too low. A shell is the nuclei of one element that lie about as far from the defect's middle and whose principal values match within about 5% of the largest, by symmetry or by chance. Its values are their mean, and its place, neighbours and axis are those of one of them. Only the defect's own atoms, those with the most spin and the most strongly coupled are given, and none that lies nearly as close to the defect's image in the next cell. The values are for one frozen structure, whose spin can be gathered on fewer atoms than ESR finds. A real centre that hops or tunnels between like distortions shows their average, and one on another of the host's sites may differ.", "approximate_point_group": "Ci", "shells": [{"nucleus": "²⁷Al", "count": 2, "place_Å": "-2.34 -0.01 1.93", "from_the_nearest_atom_with_the_most_spin_Å": 2.82, "neighbours": "5 O at 1.88 to 2.01 Å", "spin_on_each_atom": {"HSE06": 0.157, "DD-PBE0": 0.16, "r²SCAN": 0.163, "PBEsol": 0.138}, "spin_in_its_sphere_in_HSE06": {"s": 0.047, "p": 0.034, "d": 0.005}, "isotropic_a_MHz": {"HSE06": 447, "DD-PBE0": 450, "r²SCAN": 453, "PBEsol": 420}, "axial_b_MHz": {"HSE06": 14.2, "DD-PBE0": 14.7, "r²SCAN": 14.9, "PBEsol": 11.6}, "principal_values_in_HSE06_MHz": [476, 433, 433], "axis_of_b_in_HSE06": "0.92 -0.01 -0.39", "quadrupole_coupling_eQVzz/h_MHz": {"HSE06": -6.14, "DD-PBE0": -6.36, "r²SCAN": -6.35, "PBEsol": -4.95}, "η_in_HSE06": 0.41}, {"nucleus": "²⁷Al", "count": 2, "role": "the one with the most spin in HSE06", "place_Å": "-0.18 -1.13 0.51", "neighbours": "3 O at 1.88 to 2.06 Å", "spin_on_each_atom": {"HSE06": 0.186, "DD-PBE0": 0.188, "r²SCAN": 0.185, "PBEsol": 0.179}, "spin_in_its_sphere_in_HSE06": {"s": 0.026, "p": 0.055, "d": 0.016}, "isotropic_a_MHz": {"HSE06": 241, "DD-PBE0": 243, "r²SCAN": 241, "PBEsol": 243}, "axial_b_MHz": {"HSE06": 25.1, "DD-PBE0": 25.7, "r²SCAN": 25.3, "PBEsol": 22.2}, "principal_values_in_HSE06_MHz": [291, 217, 214], "axis_of_b_in_HSE06": "0.40 0.65 -0.65", "quadrupole_coupling_eQVzz/h_MHz": {"HSE06": -13.6, "DD-PBE0": -13.8, "r²SCAN": -13.5, "PBEsol": -12.9}, "η_in_HSE06": 0.52}, {"nucleus": "¹⁷O", "count": 2, "place_Å": "1.66 -1.27 -3.30", "from_the_nearest_atom_with_the_most_spin_Å": 3.97, "neighbours": "4 Al at 1.84 to 1.99 Å", "spin_on_each_atom": {"HSE06": 0.024, "DD-PBE0": 0.024, "r²SCAN": 0.024, "PBEsol": 0.023}, "spin_in_its_sphere_in_HSE06": {"s": 0.004, "p": 0.013}, "isotropic_a_MHz": {"HSE06": -43.1, "DD-PBE0": -42.3, "r²SCAN": -45.3, "PBEsol": -46.2}, "core's_part_of_a_in_HSE06_MHz": 1.63, "axial_b_MHz": {"HSE06": -3.04, "DD-PBE0": -3.09, "r²SCAN": -3.04, "PBEsol": -2.64}, "principal_values_in_HSE06_MHz": [-49.1, -40.1, -39.9], "axis_of_b_in_HSE06": "-0.20 0.48 0.85", "quadrupole_coupling_eQVzz/h_MHz": {"HSE06": 2.5, "DD-PBE0": 2.5, "r²SCAN": 2.42, "PBEsol": 2.36}, "η_in_HSE06": 0.59}, {"nucleus": "²⁷Al", "count": 2, "place_Å": "0.04 -1.37 -2.34", "from_the_nearest_atom_with_the_most_spin_Å": 2.86, "neighbours": "5 O at 1.88 to 1.98 Å", "spin_on_each_atom": {"HSE06": 0.025, "DD-PBE0": 0.024, "r²SCAN": 0.021, "PBEsol": 0.028}, "spin_in_its_sphere_in_HSE06": {"s": 0.004, "p": 0.003, "d": 0.002}, "isotropic_a_MHz": {"HSE06": 43.9, "DD-PBE0": 41.5, "r²SCAN": 39.5, "PBEsol": 54.4}, "axial_b_MHz": {"HSE06": 2.3, "DD-PBE0": 2.28, "r²SCAN": 2.21, "PBEsol": 2.11}, "principal_values_in_HSE06_MHz": [48.5, 41.8, 41.4], "axis_of_b_in_HSE06": "0.63 0.73 0.26", "quadrupole_coupling_eQVzz/h_MHz": {"HSE06": -4.03, "DD-PBE0": -4.07, "r²SCAN": -3.74, "PBEsol": -3.98}, "η_in_HSE06": 0.96}, {"nucleus": "¹⁷O", "count": 2, "place_Å": "1.68 1.30 -3.32", "from_the_nearest_atom_with_the_most_spin_Å": 3.2, "neighbours": "4 Al at 1.85 to 2.01 Å", "spin_on_each_atom": {"HSE06": 0.028, "DD-PBE0": 0.029, "r²SCAN": 0.029, "PBEsol": 0.027}, "spin_in_its_sphere_in_HSE06": {"s": 0.003, "p": 0.014}, "isotropic_a_MHz": {"HSE06": -30.7, "DD-PBE0": -30.4, "r²SCAN": -32.8, "PBEsol": -33.8}, "core's_part_of_a_in_HSE06_MHz": 2.11, "axial_b_MHz": {"HSE06": -3.29, "DD-PBE0": -3.36, "r²SCAN": -3.44, "PBEsol": -2.89}, "principal_values_in_HSE06_MHz": [-37.3, -27.4, -27.4], "axis_of_b_in_HSE06": "-0.28 -0.51 0.81", "quadrupole_coupling_eQVzz/h_MHz": {"HSE06": 2.46, "DD-PBE0": 2.49, "r²SCAN": 2.34, "PBEsol": 2.24}, "η_in_HSE06": 0.53}, {"nucleus": "¹⁷O", "count": 2, "place_Å": "-3.14 -1.51 1.10", "from_the_nearest_atom_with_the_most_spin_Å": 3.04, "neighbours": "4 Al at 1.84 to 1.97 Å", "spin_on_each_atom": {"HSE06": 0.014, "DD-PBE0": 0.014, "r²SCAN": 0.014, "PBEsol": 0.014}, "spin_in_its_sphere_in_HSE06": {"s": 0.002, "p": 0.007}, "isotropic_a_MHz": {"HSE06": -20.2, "DD-PBE0": -19.8, "r²SCAN": -21.1, "PBEsol": -23.5}, "core's_part_of_a_in_HSE06_MHz": 0.93, "axial_b_MHz": {"HSE06": -1.72, "DD-PBE0": -1.76, "r²SCAN": -1.73, "PBEsol": -1.49}, "principal_values_in_HSE06_MHz": [-23.7, -18.5, -18.5], "axis_of_b_in_HSE06": "0.73 0.68 0.08", "quadrupole_coupling_eQVzz/h_MHz": {"HSE06": 2.15, "DD-PBE0": 2.16, "r²SCAN": 2.03, "PBEsol": 1.97}, "η_in_HSE06": 0.66}, {"nucleus": "²⁷Al", "count": 2, "place_Å": "-2.39 2.76 4.10", "from_the_nearest_atom_with_the_most_spin_Å": 5.52, "neighbours": "6 O at 1.84 to 1.98 Å", "spin_on_each_atom": {"HSE06": 0.003, "DD-PBE0": 0.003, "r²SCAN": 0.003, "PBEsol": 0.004}, "spin_in_its_sphere_in_HSE06": {"s": 0.002, "p": 0.001}, "isotropic_a_MHz": {"HSE06": 16.1, "DD-PBE0": 14.7, "r²SCAN": 17.1, "PBEsol": 23.6}, "axial_b_MHz": {"HSE06": 0.65, "DD-PBE0": 0.65, "r²SCAN": 0.66, "PBEsol": 0.61}, "principal_values_in_HSE06_MHz": [17.4, 15.5, 15.4], "axis_of_b_in_HSE06": "-0.43 0.85 0.29", "quadrupole_coupling_eQVzz/h_MHz": {"HSE06": 2.6, "DD-PBE0": 2.63, "r²SCAN": 2.45, "PBEsol": 2.44}, "η_in_HSE06": 0.68}, {"nucleus": "¹⁷O", "count": 2, "place_Å": "-3.30 1.37 1.08", "from_the_nearest_atom_with_the_most_spin_Å": 3.84, "neighbours": "4 Al at 1.86 to 1.96 Å", "spin_on_each_atom": {"HSE06": 0.009, "DD-PBE0": 0.009, "r²SCAN": 0.008, "PBEsol": 0.009}, "spin_in_its_sphere_in_HSE06": {"s": 0.002, "p": 0.005}, "isotropic_a_MHz": {"HSE06": -14.9, "DD-PBE0": -14.4, "r²SCAN": -15.2, "PBEsol": -18.3}, "core's_part_of_a_in_HSE06_MHz": 0.57, "axial_b_MHz": {"HSE06": -1.18, "DD-PBE0": -1.21, "r²SCAN": -1.15, "PBEsol": -1.02}, "principal_values_in_HSE06_MHz": [-17.3, -13.7, -13.7], "axis_of_b_in_HSE06": "0.80 -0.60 0.10", "quadrupole_coupling_eQVzz/h_MHz": {"HSE06": 2.41, "DD-PBE0": 2.41, "r²SCAN": 2.3, "PBEsol": 2.26}, "η_in_HSE06": 0.34}], "agreement_between_methods": {"about": "Each is against HSE06. The overlap is 1 − Σ|s − s′|/Σ(|s| + |s′|) over all atoms, and is 1 where their spins are the same. The counts and the mean are over the shells above that have a principal value of 5 MHz or more in HSE06, and the mean is of the changes' sizes, in the principal value whose axis lies nearest to that of HSE06's largest.", "DD-PBE0": {"overlap_of_the_atoms'_spins": 0.99, "shells_with_the_same_sign_of_a": "8 of 8", "same_strongest_shell": true, "mean_change_in_the_largest_principal_value_percent": 3}, "r²SCAN": {"overlap_of_the_atoms'_spins": 0.98, "shells_with_the_same_sign_of_a": "8 of 8", "same_strongest_shell": true, "mean_change_in_the_largest_principal_value_percent": 4}, "PBEsol": {"overlap_of_the_atoms'_spins": 0.94, "shells_with_the_same_sign_of_a": "8 of 8", "same_strongest_shell": true, "mean_change_in_the_largest_principal_value_percent": 14}}, "host_crystal": {"space_group": "R-3c", "primitive_cell_Å": ["-4.7596 0.0000 0.0000", "2.3798 -4.1219 0.0000", "-2.3798 1.3740 4.3321"], "supercell_matrix": [[-2, -3, -1], [0, 2, -1], [3, 0, -1]], "nearest_image_Å": 12.7}, "run_times": ["a rough start in PBEsol or PBEsol+U, an HSE06 relaxation, and the couplings in HSE06 and then in the three other methods, in VASP (188 atoms): 4,008 s on 16 vCPUs (AMD EPYC)."]}